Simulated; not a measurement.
{"formula": "Ra2CoB6O12", "space_group": "R-3", "property": "relaxed structure and formation energy", "method": {"name": "r²SCAN+U (U = 2.3 eV on Co)", "program": "dft", "known_error": "On oxides and halides with a U in our tests, it missed measured formation enthalpies by 0.03 eV per atom and volumes by 1% on average."}, "notes": ["DFT took every step of the relaxation. No distortion of lower symmetry was looked for, except any that an order of spins or orbitals brings, so the crystal may be unstable against one.", "The values with spin–orbit coupling rest on a further run, with no atom moved and the spins started along c. All the others leave it out.", "The hull is built from a list of measured and predicted phases of these elements, in the same method. Most of those were relaxed by a learned potential and then loosely by DFT, which in a few left the potential's cell as it was.", "The energies of the metals with a U, and of O₂, F₂ and Cl₂, each have a shift that is fitted to measured formation enthalpies.", "A label such as O1 counts that element's sites, in the structure's order.", "The formation energy is relative to bcc Ra, Co's fitted energy, α-rhombohedral B and O₂'s fitted energy.", "Our list of phases has no other structure of this formula, so none was compared.", "Nearly all the compounds of Ra from which the hull is built are copies of like elements' compounds, so a missing competing phase is likelier than usual.", "Radium has no stable isotope, so this crystal is radioactive.", "In our tests on oxides, the gap in r²SCAN with a U missed measured ones by 0.5 eV on average, and was about as often too wide as too narrow.", "r²SCAN+U can choose the wrong magnetic order, or give one to a crystal that really has none."], "caution": "Some of these results are doubtful; see the notes after them.", "structure": {"cell": {"a": 7.184, "c": 16.841}, "sites": [["Ra", "6c", 0, 0, 0.2126], ["Co", "3a", 0, 0, 0], ["B", "18f", 0.0582, 0.2222, 0.5896], ["O", "18f", 0.0128, 0.7708, 0.0787], ["O", "18f", 0.0549, 0.2127, 0.41]], "relaxed_in": "r²SCAN+U (U = 2.3 eV on Co)", "before_relaxation": {"source": "a guess, made by putting other elements into another crystal's structure, with its cell estimated from like compounds, by learned potentials and a fit to DFT's volumes", "space_group": "R-3", "cell": {"a": 7.166, "c": 16.996}, "sites": [["Ra", "6c", 0, 0, 0.212], ["Co", "3a", 0, 0, 0], ["B", "18f", 0.0575, 0.226, 0.5886], ["O", "18f", 0.0037, 0.7681, 0.0804], ["O", "18f", 0.0542, 0.2162, 0.4108]]}}, "values": {"formation_energy_eV_per_atom": -2.735, "energy_above_hull_meV_per_atom": 0, "band_gap_eV": 3.92, "gap_is_direct": true, "least_direct_gap_eV": 3.92, "density_g_per_cm3": 5.08, "volume_Å3_per_atom": 11.95, "magnetic_order": "ferromagnetic", "kind_of_order_is_decided_in_this_method": false, "net_moment_μB_per_formula_unit": 3.0, "formation_energy_with_spin_orbit_eV_per_atom": -2.734, "band_gap_with_spin_orbit_eV": 3.91, "dimensions_of_bonding": 3, "is_polar": false, "nearest_neighbours_Å": {"B–O": 1.32, "Co–O": 2.15, "Ra–O": 2.82}, "neighbours": {"Ra": "12 O (9 at 2.82 to 2.96 and 3 at 3.60 Å) [3 more O at 4.02 Å]", "Co": "6 O at 2.15 Å [CoO₆ octahedron, angles 86 to 94°]", "B": "3 O (1 at 1.32, 1 at 1.40 and 1 at 1.41 Å)", "O1": "1 B at 1.32 Å, 1 Co at 2.15 Å (B–O–Co 123°) and 2 Ra at 2.82 and 2.96 Å", "O2": "2 B at 1.40 and 1.41 Å (124° apart) and 2 Ra at 2.94 and 3.60 Å"}, "shortest_distances_of_other_pairs_Å": {"Ra–B": 3.37, "Ra–Co": 3.58}, "lowest_mixture_of_other_formulas": [{"formula": "RaB2O4", "space_group": "R-3c", "share_of_atoms": 0.611, "formation_energy_eV_per_atom": -2.937, "structure_is_by_analogy": true}, {"formula": "Co4B6O13", "space_group": "I-43m", "share_of_atoms": 0.274, "formation_energy_eV_per_atom": -2.239, "structure_is_from": "the Materials Project"}, {"formula": "Ra2B10O17", "space_group": "P-1", "share_of_atoms": 0.115, "formation_energy_eV_per_atom": -2.836, "structure_is_by_analogy": true}], "energy_above_that_mixture_meV_per_atom": -1}, "notes_on_the_results": {"notes": ["Another state ties with parallel spins, which are shown by convention.", "The lowest orders that were compared lie within 1 meV per magnetic atom of each other, so in this method the crystal would order only below about 10 K, if at all, unless other pairs of spins couple more strongly.", "Through its 12 O, Ra shares a face with 1 Co, edges with 6 Ra and 6 B, and corners with 3 Co and 6 B. Through its 6 O, Co shares faces with 2 Ra, and corners with 6 Ra and 6 B. Through its 3 O, B shares edges with 2 Ra, and corners with 2 Ra, 1 Co and 2 B (B–O–B 124°).", "The magnetic order is undecided, since the lowest states are too close to rank with confidence.", "The gap depends on the order: in r²SCAN+U and on the same k-points, another state, with opposed spins and no net moment, has a gap that is 0.05 eV wider.", "Occupations of the d shells' natural orbitals, out of 1 for each spin, with U = 2.3 eV on Co: Co, majority 1.00 × 3, 0.99 × 2 and minority 1.00 × 2, 0.10, 0.09, 0.02.", "The electrons with a U may settle in several states, and this is the lowest that a search found in this cell. The orbitals with a U have less symmetry than the starting structure, and the atoms were free to follow.", "The band gap is direct, at Γ. Both edges of the gap belong to the minority spin. The conduction bands are as low at a point near k = (0.13, 0.1, 0.65), to within 0.01 eV. Here k is in the reciprocal axes of the conventional cell."]}, "run_times": {"relaxation_and_ground_state": ["r²SCAN+U single point, 10 runs (21 atoms): from 29 s (3×3×3 k-mesh, light settings) to 10 min (50 k-points, spin-polarised) on 4 vCPUs (Intel Xeon), summing to 38 min.", "r²SCAN+U single point, 10 runs (spin-polarised): from 19 s (21 atoms, 36 k-points, light settings) to 4.8 min (42 atoms, 90 k-points) on 16 vCPUs (Intel Xeon), summing to 11 min.", "r²SCAN+U search for the lowest filling of the orbitals, 3 runs (21 atoms, spin-polarised, light settings): from 46 s (12 k-points) to 3.0 min (2×2×2 k-mesh) on 4 vCPUs (Intel Xeon), summing to 6.5 min.", "r²SCAN+U relaxation, 5 runs (21 atoms, spin-polarised): from 3.9 min (180 k-points, 2 steps) to 5.5 min (50 k-points, 9 steps) on 16 vCPUs (Intel Xeon), summing to 23 min.", "r²SCAN+U single point with band energies, 3 runs (21 atoms, spin-polarised): from 16 s (3×3×3 k-mesh, bands at 16 k-points) to 97 s (180 k-points, bands at 31 k-points) on 16 vCPUs (Intel Xeon), summing to 3.4 min.", "r²SCAN+U+SOC single point with band energies (21 atoms, 3×3×3 k-mesh, bands at 16 k-points): 81 s on 16 vCPUs (Intel Xeon).", "Together these used 13 vCPU-hours."]}}